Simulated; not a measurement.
{"formula": "C3H8BrNPd", "space_group": "P2_1/c", "property": "relaxed structure and formation energy", "method": {"name": "r²SCAN+rVV10", "program": "dft", "known_error": "On molecular and organic crystals with hydrogen in our tests, none with a Hubbard U, it put 14 formation energies 0.1 eV per atom below their measured enthalpies, and made volumes 5% too small, on average. Its competing phases and elements may have used any of our builds. Put on one zero, their energies agreed within 0.13 meV per atom in nine of ten, but about one magnetic run in fifty ended in another state."}, "notes": ["The hull is built from a list of measured and predicted phases of these elements, in the same method. Most of those were relaxed by a learned potential and then loosely by DFT, which in a few left the potential's cell as it was.", "In our tests the cohesive energies of 22 transition metals missed by 0.4 eV per atom on average, and a compound carries its elements' errors in proportion.", "The formation energy leaves out zero-point energy, which matters with so much hydrogen, and in our tests those of compounds rich in N–H bonds lay 0.06 to 0.19 eV per atom below their measured enthalpies.", "The cohesive energy is relative to free atoms, and not to free molecules.", "An organic compound can lie far above the hull and still keep, since its bonds change only over high barriers.", "The groups are judged by their atoms' distances, and leave out bonds to metals.", "A label such as H1 counts that element's sites, in the structure's order.", "Our list of phases has no other structure of this formula, so none was compared.", "In a crystal of molecules, the gap in r²SCAN+rVV10 was typically 35 to 45% narrower than by G₀W₀ in our tests."], "values": {"formation_energy_eV_per_atom": -0.188, "energy_above_hull_meV_per_atom": 161, "cohesive_energy_eV_per_atom": 3.94, "band_gap_eV": 3.2, "gap_is_direct": false, "least_direct_gap_eV": 3.22, "density_g_per_cm3": 2.73, "volume_Å3_per_atom": 10.62, "magnetic_order": "none", "covalent_groups_of_non_metals_per_formula_unit": {"NH3": 1, "C3H5": 1}, "dimensions_of_bonding": 0, "is_polar": false, "nearest_neighbours_Å": {"N–H": 1.02, "H–C": 1.08, "Pd–C": 2.1, "Pd–Br": 2.52}, "neighbours": {"N": "3 H at 1.02 Å and 1 Pd at 2.13 Å", "H1, H2 and H5": "1 N at 1.02 Å, facing 1 Br at 2.53 to 2.65 Å (N–H···Br 154 to 160°)", "H3, H4, H6, H7 and H8": "1 C at 1.08 to 1.09 Å", "Pd": "3 C (1 at 2.10, 1 at 2.12 and 1 at 2.13 Å), 1 N at 2.13 Å and 1 Br at 2.52 Å", "C1": "1 H at 1.09 Å, 2 C at 1.41 Å (C–C–C 117°) and 1 Pd at 2.10 Å", "C2 and C3": "2 H at 1.08 to 1.09 Å (116° apart), 1 C at 1.41 Å and 1 Pd at 2.12 to 2.13 Å (C–C–Pd 70°)", "Br": "1 Pd at 2.52 Å"}, "lowest_mixture_of_other_formulas": [{"formula": "NH4Br", "space_group": "P-43m", "share_of_atoms": 0.429, "formation_energy_eV_per_atom": -0.6, "structure_is_from": "the Materials Project"}, {"formula": "CH4", "space_group": "I-43m", "share_of_atoms": 0.357, "formation_energy_eV_per_atom": -0.258, "structure_is_from": "the Materials Project"}, {"formula": "C", "share_of_atoms": 0.143}, {"formula": "Pd", "share_of_atoms": 0.071}], "energy_above_that_mixture_meV_per_atom": 161}, "measured": ["The calculation began from the structure of COD 1519459 (Crystal Structure Report Archive 884, 2002).", "Measured: volume 11.09 Å³/atom (120 K, diffraction)."], "structure": {"cell": {"a": 5.877, "b": 11.173, "c": 10.171, "beta": 117.05}, "sites": [["N", "4e", 0.2595, 0.1463, 0.4178], ["H", "4e", 0.1574, 0.2185, 0.3588], ["H", "4e", 0.1775, 0.1154, 0.4806], ["H", "4e", 0.1873, 0.0707, 0.9855], ["H", "4e", 0.2112, 0.6473, 0.5427], ["H", "4e", 0.4409, 0.1732, 0.4869], ["H", "4e", 0.3018, 0.5829, 0.2237], ["H", "4e", 0.5382, 0.6267, 0.6926], ["H", "4e", 0.4837, 0.2092, 0.1836], ["Pd", "4e", 0.2761, 0.0166, 0.2696], ["C", "4e", 0.3451, 0.0357, 0.085], ["C", "4e", 0.3547, 0.5869, 0.6196], ["C", "4e", 0.5088, 0.1132, 0.1977], ["Br", "4e", 0.0667, 0.6396, 0.8566]], "relaxed_in": "r²SCAN+rVV10", "before_relaxation": {"source": "a measured one from the Crystallography Open Database", "space_group": "P2_1/c", "cell": {"a": 5.987, "b": 11.508, "c": 10.151, "beta": 117.42}, "sites": [["N", "4e", 0.2417, 0.1419, 0.4113], ["H", "4e", 0.1436, 0.201, 0.3547], ["H", "4e", 0.1705, 0.1104, 0.4653], ["H", "4e", 0.2355, 0.0504, 0.9885], ["H", "4e", 0.2655, 0.6446, 0.5548], ["H", "4e", 0.3974, 0.1696, 0.4737], ["H", "4e", 0.4011, 0.5846, 0.209], ["H", "4e", 0.4736, 0.6112, 0.7252], ["H", "4e", 0.4778, 0.1882, 0.1662], ["Pd", "4e", 0.2732, 0.012, 0.2713], ["C", "4e", 0.3455, 0.0269, 0.0872], ["C", "4e", 0.3633, 0.588, 0.6264], ["C", "4e", 0.4891, 0.1084, 0.1925], ["Br", "4e", 0.0829, 0.6428, 0.8607]]}}, "notes_on_the_results": {"notes": ["DFT reaches this structure both by itself and after a learned potential has taken the relaxation's first steps. No distortion of lower symmetry was looked for, except any that an order of spins or orbitals brings, so the crystal may be unstable against one.", "The strongest bonds, judged by their lengths, form separate PdC₃NH₈Br groups, and the shortest contact between those is H–H at 2.26 Å. Between atoms other than H it is C–C at 3.13 Å.", "The formation energy is relative to N₂ molecules, H₂ molecules, fcc Pd (ferromagnetic in r²SCAN+rVV10, unlike the real metal; the moments lower that metal by about 10 meV per Pd atom), graphite and solid Br₂.", "The relaxed crystal is itself among the listed phases, and the Materials Project or the COD lists a sample in its space group.", "No moments survive from a start with parallel spins.", "The band gap is indirect, from a point near k = (0.24, 0, 0.19) to Γ. The least direct gap lies at a point near k = (0.17, 0, 0.13). Here k is in the reciprocal axes of the conventional cell."]}, "run_times": {"relaxation_and_ground_state": ["The learned potential PET-MAD, first guess at the structure, which DFT may not use (56 atoms): 41 s on 4 vCPUs (AMD EPYC).", "r²SCAN+rVV10 single point, 2 runs (56 atoms, 20 k-points, spin-polarised): 11 to 19 s each on 16 vCPUs.", "r²SCAN+rVV10 relaxation, 3 runs (56 atoms): from 26 s (12 k-points, 13 steps) to 43 s (72 k-points, 2 steps) on 16 vCPUs, summing to 1.7 min.", "r²SCAN+rVV10 single point with band energies, 3 runs (56 atoms, 20 k-points): from 10 s (bands at 11 k-points) to 23 s (bands at 64 k-points) on 16 vCPUs (AMD EPYC), summing to 47 s.", "Together these used 51 vCPU-minutes."]}}